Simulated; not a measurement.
{"formula": "HfNi4Al", "space_group": "F-43m", "property": "optical response and colour of a metal", "method": {"name": "r²SCAN", "program": "dft", "known_error": "In our tests on 21 metals, its reflectance near 633 nm missed the measured one by 4 percentage points in the median, but by 19 to 28 in copper, TiN and AuAl₂, and in an earlier test by 38 in VN."}, "notes": ["The spectrum is that of independent particles, without local fields or spin–orbit coupling. The free electrons' damping isn't calculated, but taken as 0.1 eV. The transitions between bands are smeared by 0.1 eV, and their lifetimes, which would smooth peaks and dips, are left out.", "A reflectance is a flat surface's at normal incidence, and the colour is that of its mirror reflection in daylight. They and ε are means over polarisations. The film is free-standing and has that mean ε, and the sunlight is AM1.5G. The sphere is far smaller than the wavelength, and a value for a range is a mean over photon energy. The dip is the lowest clear local minimum from 390 to 750 nm, and its place is only rough.", "The lowest plasmon is taken as the first energy at which ε₁ rises through zero with an ε₂ under 2, or under 5 if that zero is sharp. The strongest peak of energy loss can lie far higher. Over 8 eV ε₁ often grazes zero, so the plasmon can be many eV wide, and another zero could have counted. Its energy hasn't been tested against measurement."], "values": {"unscreened_plasma_energy_of_free_electrons_eV": 3.25, "lowest_plasmon_eV": 16.59, "interband_onset_eV": null, "reflectance_percent": {"450 nm": 53, "550 nm": 53, "633 nm": 54, "650 nm": 55}, "permittivity_at_633_nm": {"ε1": -1.3, "ε2": 19}, "dip_in_reflectance": {"wavelength_nm": 570, "reflectance_percent": 52}, "interband_ε2": {"0.5 eV": 117, "0.75 eV": 49, "1 eV": 45, "1.25 eV": 36, "1.5 eV": 24, "2 eV": 19, "3 eV": 18, "5 eV": 12}, "plasmonic_quality_−ε1/ε2_at_633_nm": 0.07, "colour_CIELAB": {"L*": 78, "a*": 1, "b*": 0, "C*": 1}, "sunlight_absorbed_by_an_opaque_piece_percent": 39, "daylight_through_a_10_nm_film_percent": 23, "absorption_of_a_small_sphere_in_water_um2_per_um3": {"400 to 700 nm": 14, "700 to 1350 nm": 4.9}, "mean_interband_ε2_from_800_to_2500_nm": 46}, "structure": {"cell": {"a": 6.707}, "sites": [["Hf", "4a", 0, 0, 0], ["Ni", "16e", 0.6244, 0.6244, 0.6244], ["Al", "4c", 0.25, 0.25, 0.25]], "relaxed_in": "r²SCAN", "starting_structure": "a calculated one from the Alexandria database"}, "ground_state": {"method": "r²SCAN", "program": "dft", "energy_above_hull_meV_per_atom": 75, "magnetic_order": "none"}, "notes_on_the_results": {"notes": ["The mean ε₁ first rises through zero at 0.19 eV, but with an ε₂ of 305 that is too damped to count as a plasmon. The lowest zero that is sharp, or has little loss, is the plasmon at 16.59 eV.", "Up to 8 eV, the mean ε₂ of the transitions between bands has a local peak of 15 at 4.4 eV. It is already over 1 at 0.3 eV, the lowest energy that is looked at, so no onset is given. A clear window, in which it stays under 1 just above the plasmon, is looked for only where the plasmon lies under 5 eV.", "Between 0.5 and 5 eV, a small sphere of it in water absorbs with its most prominent peak at 4.75 eV, where its cross-section for each volume is 60 μm² per μm³ and ε is −2.7 + 8.5i. The sphere's plasmon needs ε₁ near −3.5 and a small ε₂."]}, "run_times": {"this_property": ["r²SCAN single point with independent-particle optics (6 atoms, 9×9×9 k-mesh, 101 bands, k·p interpolation between the k-points): 29 s on 4 vCPUs (AMD EPYC)."]}}